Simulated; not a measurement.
{"series": "A molecule breaks one of a surface atom's bonds (the etchant: HF; the surface: Si(110), with one H on each top Si atom; the site: 1; the bond: to *SiH (a chain bond); the atom's end groups: F; the atom's bonds to the solid: 3)", "what_changes": "the proton's relay", "about": "These values are gathered from the members' own records, and the series may have further members that aren't given here. A pair of members is compared in the methods that have both. The methods disagree on it if two put it in opposite orders, each by more than any stated margin, and it's otherwise too close to tell if one is within that margin. Signs are counted likewise. A percentage is null where the mean size is within the margin. Agreement between methods doesn't show that they're right.", "quantities": [{"quantity": "the barrier from the lowest earlier minimum on the surface to the saddle, in eV", "methods_and_checks": ["Plane-wave PAW DFT on slabs in VASP 6.6.1, with no zero-point terms. A learned potential proposed the structures, r²SCAN+rVV10 converged them, and any other method is a single point on those. Where 17 saddles from the same search were set against experiments, mostly for small molecules on silicon and metals, r²SCAN+rVV10's energy from the gas was off by 0.38 eV on average (70% of their mean size), and too low in 16. Against seven measured activation energies of eliminations from silanes, halodisilanes and germanes in the gas, r²SCAN+rVV10 with zero-point terms was off by 0.18 eV on average (8%), and missed our mark on the changes between like reactions (0.28 eV off, or about 100% of their mean size). On those molecules ωB97M-V (7%) and CCSD(T) (5%) met our marks. The highest step of one atom's removal didn't predict the measured activation energies of eight whole etches of Si and SiO₂, and missed our mark. Three of those, all by halogens or their atoms, had a stage for which no path to a stable product was found, and the other five were off by 0.8 eV on average (about 80%). These checks, and any counts of repeated searches, are from calculations in our DFT code, another code. The quickest 26 of 28 steps that were searched afresh in both codes had the same sort of outcome, though in one a search found only a part of the path. Their r²SCAN+rVV10 barriers and other energies differed by a mean 0.018 eV (under 2%), and by at most 0.05 eV but for two reaction energies (0.13 and 0.28 eV), whose searches probably found different products. The other 2 weren't compared. RPBE has no dispersion term, so can put a state that dispersion binds, as it does a large adsorbed molecule, far too high. The methods' agreement is therefore also counted without it. A value “on a cluster” is a hybrid's on the slab, corrected to the named method on a cluster that is cut from it, and so isn't independent of that hybrid's."], "members": [{"member": "HF", "note": "Its own record lists a doubt.", "r²SCAN+rVV10": 2.01, "CCSD(T) on a cluster": 2.62, "HSE06-D3(BJ)": 2.35, "rev-vdW-DF2": 1.93, "RPBE": 2.29, "ωB97M-V on a cluster": 2.4}, {"member": "H₂O", "note": "Its own record lists a doubt.", "r²SCAN+rVV10": 1.75, "CCSD(T) on a cluster": 2.27, "HSE06-D3(BJ)": 2.07, "rev-vdW-DF2": 1.73, "RPBE": 2.16, "ωB97M-V on a cluster": 2.13}, {"member": "NH₃", "r²SCAN+rVV10": 1.31, "CCSD(T) on a cluster": 1.6, "HSE06-D3(BJ)": 1.5, "rev-vdW-DF2": 1.35, "RPBE": 1.81, "ωB97M-V on a cluster": 1.49}, {"member": "none", "r²SCAN+rVV10": 1.81, "CCSD(T) on a cluster": 2.21, "HSE06-D3(BJ)": 2.03, "rev-vdW-DF2": 1.75, "RPBE": 1.94, "ωB97M-V on a cluster": 2.07}], "agreement": {"margin": 0.03, "all methods but CCSD(T) on a cluster and RPBE and ωB97M-V on a cluster": {"on_each_member's_sign": {"agree": 4, "disagree": 0}, "on_each_pair's_order": {"agree": 5, "disagree": 1}}, "all methods": {"on_each_member's_sign": {"agree": 4, "disagree": 0}, "on_each_pair's_order": {"agree": 5, "disagree": 1}}, "HSE06-D3(BJ) against r²SCAN+rVV10": {"on_each_member's_sign": {"agree": 4, "disagree": 0}, "on_each_pair's_order": {"agree": 5, "disagree": 1}, "mean_difference": 0.267, "mean_absolute_difference_as_percent_of_the_mean_size": 15.6, "mean_absolute_difference_in_changes_between_members_as_percent_of_their_mean_size": 25.5}, "rev-vdW-DF2 against r²SCAN+rVV10": {"on_each_member's_sign": {"agree": 4, "disagree": 0}, "on_each_pair's_order": {"agree": 5, "disagree": 0, "too_close_to_tell": 1}, "mean_difference": -0.03, "mean_absolute_difference_as_percent_of_the_mean_size": 2.9, "mean_absolute_difference_in_changes_between_members_as_percent_of_their_mean_size": 18.5}, "CCSD(T) on a cluster against r²SCAN+rVV10": {"on_each_member's_sign": {"agree": 4, "disagree": 0}, "on_each_pair's_order": {"agree": 5, "disagree": 1}, "mean_difference": 0.455, "mean_absolute_difference_as_percent_of_the_mean_size": 26.5, "mean_absolute_difference_in_changes_between_members_as_percent_of_their_mean_size": 50.0}, "RPBE against r²SCAN+rVV10": {"on_each_member's_sign": {"agree": 4, "disagree": 0}, "on_each_pair's_order": {"agree": 5, "disagree": 1}, "mean_difference": 0.33, "mean_absolute_difference_as_percent_of_the_mean_size": 19.2, "mean_absolute_difference_in_changes_between_members_as_percent_of_their_mean_size": 57.4}, "ωB97M-V on a cluster against r²SCAN+rVV10": {"on_each_member's_sign": {"agree": 4, "disagree": 0}, "on_each_pair's_order": {"agree": 5, "disagree": 1}, "mean_difference": 0.302, "mean_absolute_difference_as_percent_of_the_mean_size": 17.6, "mean_absolute_difference_in_changes_between_members_as_percent_of_their_mean_size": 34.7}}}, {"quantity": "the largest rise on the whole way from the reactants to the products, any desorption included, in eV", "methods_and_checks": ["Plane-wave PAW DFT on slabs in VASP 6.6.1, with no zero-point terms. A learned potential proposed the structures, r²SCAN+rVV10 converged them, and any other method is a single point on those. Where 17 saddles from the same search were set against experiments, mostly for small molecules on silicon and metals, r²SCAN+rVV10's energy from the gas was off by 0.38 eV on average (70% of their mean size), and too low in 16. Against seven measured activation energies of eliminations from silanes, halodisilanes and germanes in the gas, r²SCAN+rVV10 with zero-point terms was off by 0.18 eV on average (8%), and missed our mark on the changes between like reactions (0.28 eV off, or about 100% of their mean size). On those molecules ωB97M-V (7%) and CCSD(T) (5%) met our marks. The highest step of one atom's removal didn't predict the measured activation energies of eight whole etches of Si and SiO₂, and missed our mark. Three of those, all by halogens or their atoms, had a stage for which no path to a stable product was found, and the other five were off by 0.8 eV on average (about 80%). These checks, and any counts of repeated searches, are from calculations in our DFT code, another code. The quickest 26 of 28 steps that were searched afresh in both codes had the same sort of outcome, though in one a search found only a part of the path. Their r²SCAN+rVV10 barriers and other energies differed by a mean 0.018 eV (under 2%), and by at most 0.05 eV but for two reaction energies (0.13 and 0.28 eV), whose searches probably found different products. The other 2 weren't compared. RPBE has no dispersion term, so can put a state that dispersion binds, as it does a large adsorbed molecule, far too high. The methods' agreement is therefore also counted without it. A value “on a cluster” is a hybrid's on the slab, corrected to the named method on a cluster that is cut from it, and so isn't independent of that hybrid's."], "members": [{"member": "HF", "note": "Its own record lists a doubt.", "r²SCAN+rVV10": 2.01, "CCSD(T) on a cluster": 2.62, "HSE06-D3(BJ)": 2.35, "rev-vdW-DF2": 1.93, "RPBE": 2.29, "ωB97M-V on a cluster": 2.4}, {"member": "H₂O", "note": "Its own record lists a doubt.", "r²SCAN+rVV10": 1.75, "CCSD(T) on a cluster": 2.27, "HSE06-D3(BJ)": 2.07, "rev-vdW-DF2": 1.73, "RPBE": 2.16, "ωB97M-V on a cluster": 2.13}, {"member": "NH₃", "r²SCAN+rVV10": 1.31, "CCSD(T) on a cluster": 1.6, "HSE06-D3(BJ)": 1.5, "rev-vdW-DF2": 1.35, "RPBE": 1.81, "ωB97M-V on a cluster": 1.49}, {"member": "none", "r²SCAN+rVV10": 1.81, "CCSD(T) on a cluster": 2.21, "HSE06-D3(BJ)": 2.03, "rev-vdW-DF2": 1.75, "RPBE": 1.94, "ωB97M-V on a cluster": 2.07}], "agreement": {"margin": 0.03, "all methods but CCSD(T) on a cluster and RPBE and ωB97M-V on a cluster": {"on_each_member's_sign": {"agree": 4, "disagree": 0}, "on_each_pair's_order": {"agree": 5, "disagree": 1}}, "all methods": {"on_each_member's_sign": {"agree": 4, "disagree": 0}, "on_each_pair's_order": {"agree": 5, "disagree": 1}}, "HSE06-D3(BJ) against r²SCAN+rVV10": {"on_each_member's_sign": {"agree": 4, "disagree": 0}, "on_each_pair's_order": {"agree": 5, "disagree": 1}, "mean_difference": 0.267, "mean_absolute_difference_as_percent_of_the_mean_size": 15.6, "mean_absolute_difference_in_changes_between_members_as_percent_of_their_mean_size": 25.5}, "rev-vdW-DF2 against r²SCAN+rVV10": {"on_each_member's_sign": {"agree": 4, "disagree": 0}, "on_each_pair's_order": {"agree": 5, "disagree": 0, "too_close_to_tell": 1}, "mean_difference": -0.03, "mean_absolute_difference_as_percent_of_the_mean_size": 2.9, "mean_absolute_difference_in_changes_between_members_as_percent_of_their_mean_size": 18.5}, "CCSD(T) on a cluster against r²SCAN+rVV10": {"on_each_member's_sign": {"agree": 4, "disagree": 0}, "on_each_pair's_order": {"agree": 5, "disagree": 1}, "mean_difference": 0.455, "mean_absolute_difference_as_percent_of_the_mean_size": 26.5, "mean_absolute_difference_in_changes_between_members_as_percent_of_their_mean_size": 50.0}, "RPBE against r²SCAN+rVV10": {"on_each_member's_sign": {"agree": 4, "disagree": 0}, "on_each_pair's_order": {"agree": 5, "disagree": 1}, "mean_difference": 0.33, "mean_absolute_difference_as_percent_of_the_mean_size": 19.2, "mean_absolute_difference_in_changes_between_members_as_percent_of_their_mean_size": 57.4}, "ωB97M-V on a cluster against r²SCAN+rVV10": {"on_each_member's_sign": {"agree": 4, "disagree": 0}, "on_each_pair's_order": {"agree": 5, "disagree": 1}, "mean_difference": 0.302, "mean_absolute_difference_as_percent_of_the_mean_size": 17.6, "mean_absolute_difference_in_changes_between_members_as_percent_of_their_mean_size": 34.7}}}, {"quantity": "the saddle's energy from the gas, in eV", "methods_and_checks": ["Plane-wave PAW DFT on slabs in VASP 6.6.1, with no zero-point terms. A learned potential proposed the structures, r²SCAN+rVV10 converged them, and any other method is a single point on those. Where 17 saddles from the same search were set against experiments, mostly for small molecules on silicon and metals, r²SCAN+rVV10's energy from the gas was off by 0.38 eV on average (70% of their mean size), and too low in 16. Against seven measured activation energies of eliminations from silanes, halodisilanes and germanes in the gas, r²SCAN+rVV10 with zero-point terms was off by 0.18 eV on average (8%), and missed our mark on the changes between like reactions (0.28 eV off, or about 100% of their mean size). On those molecules ωB97M-V (7%) and CCSD(T) (5%) met our marks. The highest step of one atom's removal didn't predict the measured activation energies of eight whole etches of Si and SiO₂, and missed our mark. Three of those, all by halogens or their atoms, had a stage for which no path to a stable product was found, and the other five were off by 0.8 eV on average (about 80%). These checks, and any counts of repeated searches, are from calculations in our DFT code, another code. The quickest 26 of 28 steps that were searched afresh in both codes had the same sort of outcome, though in one a search found only a part of the path. Their r²SCAN+rVV10 barriers and other energies differed by a mean 0.018 eV (under 2%), and by at most 0.05 eV but for two reaction energies (0.13 and 0.28 eV), whose searches probably found different products. The other 2 weren't compared. RPBE has no dispersion term, so can put a state that dispersion binds, as it does a large adsorbed molecule, far too high. The methods' agreement is therefore also counted without it. A value “on a cluster” is a hybrid's on the slab, corrected to the named method on a cluster that is cut from it, and so isn't independent of that hybrid's."], "members": [{"member": "HF", "note": "Its own record lists a doubt.", "r²SCAN+rVV10": 1.27, "CCSD(T) on a cluster": 2.03, "HSE06-D3(BJ)": 1.69, "rev-vdW-DF2": 1.25, "RPBE": 1.99, "ωB97M-V on a cluster": 1.76}, {"member": "H₂O", "note": "Its own record lists a doubt.", "r²SCAN+rVV10": 0.91, "CCSD(T) on a cluster": 1.57, "HSE06-D3(BJ)": 1.3, "rev-vdW-DF2": 0.95, "RPBE": 1.78, "ωB97M-V on a cluster": 1.37}, {"member": "NH₃", "r²SCAN+rVV10": 0.32, "CCSD(T) on a cluster": 0.78, "HSE06-D3(BJ)": 0.56, "rev-vdW-DF2": 0.39, "RPBE": 1.29, "ωB97M-V on a cluster": 0.6}, {"member": "none", "r²SCAN+rVV10": 1.51, "CCSD(T) on a cluster": 1.97, "HSE06-D3(BJ)": 1.76, "rev-vdW-DF2": 1.48, "RPBE": 1.85, "ωB97M-V on a cluster": 1.8}], "agreement": {"margin": 0.03, "all methods but CCSD(T) on a cluster and RPBE and ωB97M-V on a cluster": {"on_each_member's_sign": {"agree": 4, "disagree": 0}, "on_each_pair's_order": {"agree": 6, "disagree": 0}}, "all methods": {"on_each_member's_sign": {"agree": 4, "disagree": 0}, "on_each_pair's_order": {"agree": 5, "disagree": 1}}, "HSE06-D3(BJ) against r²SCAN+rVV10": {"on_each_member's_sign": {"agree": 4, "disagree": 0}, "on_each_pair's_order": {"agree": 6, "disagree": 0}, "mean_difference": 0.325, "mean_absolute_difference_as_percent_of_the_mean_size": 32.4, "mean_absolute_difference_in_changes_between_members_as_percent_of_their_mean_size": 17.3}, "rev-vdW-DF2 against r²SCAN+rVV10": {"on_each_member's_sign": {"agree": 4, "disagree": 0}, "on_each_pair's_order": {"agree": 6, "disagree": 0}, "mean_difference": 0.015, "mean_absolute_difference_as_percent_of_the_mean_size": 4.0, "mean_absolute_difference_in_changes_between_members_as_percent_of_their_mean_size": 9.2}, "CCSD(T) on a cluster against r²SCAN+rVV10": {"on_each_member's_sign": {"agree": 4, "disagree": 0}, "on_each_pair's_order": {"agree": 5, "disagree": 1}, "mean_difference": 0.585, "mean_absolute_difference_as_percent_of_the_mean_size": 58.4, "mean_absolute_difference_in_changes_between_members_as_percent_of_their_mean_size": 28.0}, "RPBE against r²SCAN+rVV10": {"on_each_member's_sign": {"agree": 4, "disagree": 0}, "on_each_pair's_order": {"agree": 5, "disagree": 1}, "mean_difference": 0.725, "mean_absolute_difference_as_percent_of_the_mean_size": 72.3, "mean_absolute_difference_in_changes_between_members_as_percent_of_their_mean_size": 51.9}, "ωB97M-V on a cluster against r²SCAN+rVV10": {"on_each_member's_sign": {"agree": 4, "disagree": 0}, "on_each_pair's_order": {"agree": 6, "disagree": 0}, "mean_difference": 0.38, "mean_absolute_difference_as_percent_of_the_mean_size": 37.9, "mean_absolute_difference_in_changes_between_members_as_percent_of_their_mean_size": 20.4}}}, {"quantity": "the adsorption energy, in eV", "methods_and_checks": ["Plane-wave PAW DFT on slabs in VASP 6.6.1, with no zero-point terms. A learned potential proposed the structures, r²SCAN+rVV10 converged them, and any other method is a single point on those. Where 17 saddles from the same search were set against experiments, mostly for small molecules on silicon and metals, r²SCAN+rVV10's energy from the gas was off by 0.38 eV on average (70% of their mean size), and too low in 16. Against seven measured activation energies of eliminations from silanes, halodisilanes and germanes in the gas, r²SCAN+rVV10 with zero-point terms was off by 0.18 eV on average (8%), and missed our mark on the changes between like reactions (0.28 eV off, or about 100% of their mean size). On those molecules ωB97M-V (7%) and CCSD(T) (5%) met our marks. The highest step of one atom's removal didn't predict the measured activation energies of eight whole etches of Si and SiO₂, and missed our mark. Three of those, all by halogens or their atoms, had a stage for which no path to a stable product was found, and the other five were off by 0.8 eV on average (about 80%). These checks, and any counts of repeated searches, are from calculations in our DFT code, another code. The quickest 26 of 28 steps that were searched afresh in both codes had the same sort of outcome, though in one a search found only a part of the path. Their r²SCAN+rVV10 barriers and other energies differed by a mean 0.018 eV (under 2%), and by at most 0.05 eV but for two reaction energies (0.13 and 0.28 eV), whose searches probably found different products. The other 2 weren't compared. RPBE has no dispersion term, so can put a state that dispersion binds, as it does a large adsorbed molecule, far too high. The methods' agreement is therefore also counted without it. A value “on a cluster” is a hybrid's on the slab, corrected to the named method on a cluster that is cut from it, and so isn't independent of that hybrid's."], "members": [{"member": "HF", "note": "Its own record lists a doubt.", "r²SCAN+rVV10": -0.74, "CCSD(T) on a cluster": -0.6, "HSE06-D3(BJ)": -0.66, "rev-vdW-DF2": -0.68, "RPBE": -0.3, "ωB97M-V on a cluster": -0.64}, {"member": "H₂O", "note": "Its own record lists a doubt.", "r²SCAN+rVV10": -0.84, "CCSD(T) on a cluster": -0.69, "HSE06-D3(BJ)": -0.77, "rev-vdW-DF2": -0.79, "RPBE": -0.38, "ωB97M-V on a cluster": -0.76}, {"member": "NH₃", "r²SCAN+rVV10": -0.99, "CCSD(T) on a cluster": -0.82, "HSE06-D3(BJ)": -0.94, "rev-vdW-DF2": -0.96, "RPBE": -0.52, "ωB97M-V on a cluster": -0.89}, {"member": "none", "r²SCAN+rVV10": -0.3, "CCSD(T) on a cluster": -0.25, "HSE06-D3(BJ)": -0.26, "rev-vdW-DF2": -0.28, "RPBE": -0.09, "ωB97M-V on a cluster": -0.27}], "agreement": {"margin": 0.03, "all methods but CCSD(T) on a cluster and RPBE and ωB97M-V on a cluster": {"on_each_member's_sign": {"agree": 4, "disagree": 0}, "on_each_pair's_order": {"agree": 6, "disagree": 0}}, "all methods": {"on_each_member's_sign": {"agree": 4, "disagree": 0}, "on_each_pair's_order": {"agree": 6, "disagree": 0}}, "HSE06-D3(BJ) against r²SCAN+rVV10": {"on_each_member's_sign": {"agree": 4, "disagree": 0}, "on_each_pair's_order": {"agree": 6, "disagree": 0}, "mean_difference": 0.06, "mean_absolute_difference_as_percent_of_the_mean_size": 8.4, "mean_absolute_difference_in_changes_between_members_as_percent_of_their_mean_size": 6.5}, "rev-vdW-DF2 against r²SCAN+rVV10": {"on_each_member's_sign": {"agree": 4, "disagree": 0}, "on_each_pair's_order": {"agree": 6, "disagree": 0}, "mean_difference": 0.04, "mean_absolute_difference_as_percent_of_the_mean_size": 5.6, "mean_absolute_difference_in_changes_between_members_as_percent_of_their_mean_size": 6.5}, "CCSD(T) on a cluster against r²SCAN+rVV10": {"on_each_member's_sign": {"agree": 4, "disagree": 0}, "on_each_pair's_order": {"agree": 6, "disagree": 0}, "mean_difference": 0.128, "mean_absolute_difference_as_percent_of_the_mean_size": 17.8, "mean_absolute_difference_in_changes_between_members_as_percent_of_their_mean_size": 17.1}, "RPBE against r²SCAN+rVV10": {"on_each_member's_sign": {"agree": 4, "disagree": 0}, "on_each_pair's_order": {"agree": 6, "disagree": 0}, "mean_difference": 0.395, "mean_absolute_difference_as_percent_of_the_mean_size": 55.1, "mean_absolute_difference_in_changes_between_members_as_percent_of_their_mean_size": 36.9}, "ωB97M-V on a cluster against r²SCAN+rVV10": {"on_each_member's_sign": {"agree": 4, "disagree": 0}, "on_each_pair's_order": {"agree": 6, "disagree": 0}, "mean_difference": 0.0775, "mean_absolute_difference_as_percent_of_the_mean_size": 10.8, "mean_absolute_difference_in_changes_between_members_as_percent_of_their_mean_size": 10.6}}}, {"quantity": "the reaction energy, in eV", "methods_and_checks": ["Plane-wave PAW DFT on slabs in VASP 6.6.1, with no zero-point terms. A learned potential proposed the structures, r²SCAN+rVV10 converged them, and any other method is a single point on those. Where 17 saddles from the same search were set against experiments, mostly for small molecules on silicon and metals, r²SCAN+rVV10's energy from the gas was off by 0.38 eV on average (70% of their mean size), and too low in 16. Against seven measured activation energies of eliminations from silanes, halodisilanes and germanes in the gas, r²SCAN+rVV10 with zero-point terms was off by 0.18 eV on average (8%), and missed our mark on the changes between like reactions (0.28 eV off, or about 100% of their mean size). On those molecules ωB97M-V (7%) and CCSD(T) (5%) met our marks. The highest step of one atom's removal didn't predict the measured activation energies of eight whole etches of Si and SiO₂, and missed our mark. Three of those, all by halogens or their atoms, had a stage for which no path to a stable product was found, and the other five were off by 0.8 eV on average (about 80%). These checks, and any counts of repeated searches, are from calculations in our DFT code, another code. The quickest 26 of 28 steps that were searched afresh in both codes had the same sort of outcome, though in one a search found only a part of the path. Their r²SCAN+rVV10 barriers and other energies differed by a mean 0.018 eV (under 2%), and by at most 0.05 eV but for two reaction energies (0.13 and 0.28 eV), whose searches probably found different products. The other 2 weren't compared. RPBE has no dispersion term, so can put a state that dispersion binds, as it does a large adsorbed molecule, far too high. The methods' agreement is therefore also counted without it. A value “on a cluster” is a hybrid's on the slab, corrected to the named method on a cluster that is cut from it, and so isn't independent of that hybrid's. A relay comes back unchanged, so it can't change this energy. Any differences here only show which forms of the surface and the product each case's search found."], "members": [{"member": "HF", "note": "Its own record lists a doubt.", "r²SCAN+rVV10": -0.42, "CCSD(T) on a cluster": -0.34, "HSE06-D3(BJ)": -0.24, "rev-vdW-DF2": -0.27, "RPBE": 0.26, "ωB97M-V on a cluster": -0.44}, {"member": "H₂O", "note": "Its own record lists a doubt.", "r²SCAN+rVV10": -0.42, "CCSD(T) on a cluster": -0.34, "HSE06-D3(BJ)": -0.24, "rev-vdW-DF2": -0.27, "RPBE": 0.26, "ωB97M-V on a cluster": -0.44}, {"member": "NH₃", "r²SCAN+rVV10": -0.42, "CCSD(T) on a cluster": -0.33, "HSE06-D3(BJ)": -0.24, "rev-vdW-DF2": -0.27, "RPBE": 0.26, "ωB97M-V on a cluster": -0.44}, {"member": "none", "r²SCAN+rVV10": -0.42, "CCSD(T) on a cluster": -0.33, "HSE06-D3(BJ)": -0.23, "rev-vdW-DF2": -0.27, "RPBE": 0.25, "ωB97M-V on a cluster": -0.43}], "agreement": {"margin": 0.03, "all methods but CCSD(T) on a cluster and RPBE and ωB97M-V on a cluster": {"on_each_member's_sign": {"agree": 4, "disagree": 0}, "on_each_pair's_order": {"agree": 0, "disagree": 0, "too_close_to_tell": 6}}, "all methods": {"on_each_member's_sign": {"agree": 0, "disagree": 4}, "on_each_pair's_order": {"agree": 0, "disagree": 0, "too_close_to_tell": 6}}, "HSE06-D3(BJ) against r²SCAN+rVV10": {"on_each_member's_sign": {"agree": 4, "disagree": 0}, "on_each_pair's_order": {"agree": 0, "disagree": 0, "too_close_to_tell": 6}, "mean_difference": 0.182, "mean_absolute_difference_as_percent_of_the_mean_size": 43.5, "mean_absolute_difference_in_changes_between_members_as_percent_of_their_mean_size": null}, "rev-vdW-DF2 against r²SCAN+rVV10": {"on_each_member's_sign": {"agree": 4, "disagree": 0}, "on_each_pair's_order": {"agree": 0, "disagree": 0, "too_close_to_tell": 6}, "mean_difference": 0.15, "mean_absolute_difference_as_percent_of_the_mean_size": 35.7, "mean_absolute_difference_in_changes_between_members_as_percent_of_their_mean_size": null}, "CCSD(T) on a cluster against r²SCAN+rVV10": {"on_each_member's_sign": {"agree": 4, "disagree": 0}, "on_each_pair's_order": {"agree": 0, "disagree": 0, "too_close_to_tell": 6}, "mean_difference": 0.085, "mean_absolute_difference_as_percent_of_the_mean_size": 20.2, "mean_absolute_difference_in_changes_between_members_as_percent_of_their_mean_size": null}, "RPBE against r²SCAN+rVV10": {"on_each_member's_sign": {"agree": 0, "disagree": 4}, "on_each_pair's_order": {"agree": 0, "disagree": 0, "too_close_to_tell": 6}, "mean_difference": 0.677, "mean_absolute_difference_as_percent_of_the_mean_size": 161.3, "mean_absolute_difference_in_changes_between_members_as_percent_of_their_mean_size": null}, "ωB97M-V on a cluster against r²SCAN+rVV10": {"on_each_member's_sign": {"agree": 4, "disagree": 0}, "on_each_pair's_order": {"agree": 0, "disagree": 0, "too_close_to_tell": 6}, "mean_difference": -0.0175, "mean_absolute_difference_as_percent_of_the_mean_size": 4.2, "mean_absolute_difference_in_changes_between_members_as_percent_of_their_mean_size": null}}}]}